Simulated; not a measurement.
{"formula": "Ba2Rh2Ir3B4", "space_group": "Fmmm", "property": "Mössbauer parameters", "of": {"nucleus": "193Ir"}, "method": {"name": "r²SCAN", "program": "dft", "known_error": "These runs use's own PAW data, which differ from the ground state's."}, "notes": ["Spin–orbit coupling is left out, which can move the gradients at and beside Ir. In our tests it moved some heavy elements' by next to nothing, and Bi's in Bi₂Se₃ by over half.", "Where the asymmetry is near 1, the signs and Vzz's axis say little."], "structure": {"cell": {"a": 5.61, "b": 10.45, "c": 11.308}, "sites": [["Ba", "8i", 0, 0, 0.3565], ["Rh", "8e", 0.25, 0.25, 0], ["Ir", "4a", 0, 0, 0], ["Ir", "8f", 0.25, 0.25, 0.25], ["B", "16m", 0, 0.1649, 0.1282]], "relaxed_in": "r²SCAN", "starting_structure": "a guess, made by putting other elements into another crystal's structure, and relaxing or resizing it with learned potentials"}, "values": {"sites": {"Ir1": {"isomer_shift_mm_per_s": 0.27, "quadrupole_splitting_mm_per_s": -6.28, "Vzz_1e21_V_per_m2": -36.9, "asymmetry": 0.81, "Vzz_axis": "along c"}, "Ir2": {"isomer_shift_mm_per_s": 0.89, "quadrupole_splitting_mm_per_s": 5.41, "Vzz_1e21_V_per_m2": 35.1, "asymmetry": 0.04, "Vzz_axis": "along b"}}, "mean_isomer_shift_mm_per_s": 0.68}, "ground_state": {"method": "r²SCAN", "program": "dft", "energy_above_hull_meV_per_atom": 0, "magnetic_order": "none"}, "notes_on_the_results": {"notes": ["The parameters are for atoms at rest. Velocities are for the γ ray of 73 keV. The splitting has the sign of eQVzz, for the ground level's tabulated quadrupole moment Q of +751 mb (Stone, IAEA, INDC(NDS)-0833, 2021). A site's number counts its element's sites in the structure's order.", "By Löwdin's projections in the DFT code, Ir1's d orbitals hold 7.86 electrons, and dxy + dx²−y² − (dxz + dyz)/2 − dz² is +0.04, with z along the axis of Vzz; Ir2's d orbitals hold 7.83 electrons, and dxy + dx²−y² − (dxz + dyz)/2 − dz² is −0.37, with z along the axis of Vzz. These counts move charge from anions to cations, so they compare only between sites with like neighbours, and to about 0.03 electron. A positive imbalance makes Vzz more positive, but uneven p orbitals, which aren't counted, often outweigh it.", "The isomer shift is against Ir metal, from the density at the nucleus by a straight line that is fitted to the measured shifts of 7 sites. So few sites make the known error itself unsure, and five of them are complex ions, which we calculated in salts of our own choice."]}, "run_times": {"this_property": ["r²SCAN single point with electric field gradients (11 atoms, 1,215 k-points): 35 s on 4 vCPUs (Intel Xeon).", "r²SCAN single point with electric field gradients on a coarser k-mesh as a check (11 atoms, 640 k-points): 31 s on 4 vCPUs (Intel Xeon).", "r²SCAN single point (11 atoms, 640 k-points): 12 s on 16 vCPUs (AMD EPYC).", "Together these used 7.6 vCPU-minutes."]}}